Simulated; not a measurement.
{"material": "amorphous Y₀.₈Al₀.₂O₁.₅ on GaN", "family": "amorphous insulators on GaN and silicon carbide", "design": {"channel": "GaN", "host": "Y", "guest": "Al", "share": 0.2, "nitrogen": 0}, "what": "one cell of amorphous Y₀.₈Al₀.₂O₁.₅", "formula": "Al8Y32O60", "method": "Quenched from the melt with the learned potential PET-MAD, which also gave the vibrations, and relaxed with its cell in r²SCAN (our DFT code). The gap with vibrations is from one snapshot, so its difference from the gap at rest is noisy. A gap is at Γ. It passes over one filled level for every 20 anions, and up to as many empty ones that are spread over fewer than ten atoms. The optical permittivity is from r²SCAN in VASP.", "check_against_measurements": {"summary": "Barriers for holes were compared with 18 photoemission values from three groups, mostly of simple oxides on GaN. A change of insulator within one group's values was 0.63 eV off, against 1.03 eV for predicting no change, but among the metal oxides alone it was hardly better than predicting no change. Barriers for electrons failed the same check (1.6 eV off, no better than no change), and oxynitrides, the interface's own dipole and the other properties are unchecked.", "properties": {"barrier for holes": {"bar": "missed, with an error in a change of 0.63 eV, where 0.5 was allowed and predicting no change gives 1.03", "least_change_taken_as_resolved": "0.65 eV"}}, "failed": {"barrier for electrons": "an error in a change of 1.63 eV, against a bar of 0.50 and 1.60 for predicting no change"}}, "known_limit": "Against 12 measured cases on GaN and SiC, ten of this method's conduction edges were within about 0.8 eV, as often high as low. MgO's was about 3 eV too low, and that of an oxide of Al and Ti 1.5 eV too high. So a change in the barrier for electrons between insulators was no better than predicting none.", "caveats": ["By our own rule, a cell is partly crystallised if its cations' strongest Bragg peak is over half a perfect crystal's. Glassy ones have 0.15 to 0.4 of it, and some lie between.", "The hybrid's gaps of these glasses can miss those of real films by about 2 eV either way. Silica's is 9.9 eV against a measured 8.9 (Afanas'ev and Stesmans, 2000), and MgO's barriers on GaN are 2.3 eV for holes and 0.1 for electrons, against a measured 1.2 and 2.8 (Supardan and colleagues, 2019)."], "quench_ps": 13.8, "partly_crystallised": false, "density_g_cm3": 4.647, "optical_permittivity_zz": 3.546, "gap_ev": {"r2scan": 4.432, "hse06": 5.423, "dielectric_dependent_pbe0": 6.451, "dielectric_dependent_pbe0_with_vibrations": 6.2}, "cations": {"Al": {"anions_around": 4.125, "median_bond_angstrom": 1.768}, "Y": {"anions_around": 6.375, "median_bond_angstrom": 2.288}}, "largest_force_left_ev_angstrom": 0.049, "structure_from_learned_potential": {"lattice_angstrom": [[11.327, 0.0, 0.0], [0.0, 11.327, 0.0], [0.0, 0.0, 11.327]], "sites_fractional": [["Y", 0.333, 0.8554, 0.4394], ["Y", 0.5649, 0.6759, 0.8214], ["O", 0.4465, 0.2637, 0.1406], ["Al", 0.1617, 0.3802, 0.5238], ["Al", 0.6085, 0.8833, 0.2642], ["O", 0.8235, 0.1391, 0.0966], ["Y", 0.8876, 0.1966, 0.5979], ["Al", 0.5566, 0.9384, 0.9896], ["O", 0.6234, 0.3651, 0.9726], ["O", 0.0361, 0.2905, 0.5076], ["Y", 0.367, 0.0932, 0.2129], ["O", 0.5796, 0.0784, 0.9244], ["Y", 0.5576, 0.3114, 0.7923], ["Y", 0.7888, 0.473, 0.9523], ["O", 0.1321, 0.1766, 0.9669], ["O", 0.3657, 0.5161, 0.2153], ["O", 0.4668, 0.9703, 0.5936], ["Y", 0.6218, 0.2043, 0.0834], ["O", 0.7619, 0.827, 0.2074], ["O", 0.8543, 0.1501, 0.3848], ["Y", 0.0923, 0.32, 0.1079], ["Y", 0.097, 0.7887, 0.9094], ["Y", 0.873, 0.9474, 0.0826], ["O", 0.6533, 0.6348, 0.4921], ["O", 0.0574, 0.7435, 0.2833], ["O", 0.2801, 0.2948, 0.4794], ["O", 0.2558, 0.1359, 0.6977], ["O", 0.8153, 0.803, 0.5094], ["Y", 0.3833, 0.742, 0.0721], ["O", 0.4496, 0.849, 0.9184], ["Y", 0.383, 0.3418, 0.3202], ["O", 0.6932, 0.2566, 0.2538], ["Al", 0.1816, 0.0298, 0.9772], ["O", 0.8421, 0.9929, 0.8803], ["Al", 0.8117, 0.6542, 0.4799], ["Y", 0.3506, 0.5806, 0.6378], ["Y", 0.8259, 0.7906, 0.833], ["Y", 0.0548, 0.6144, 0.6909], ["O", 0.2022, 0.6848, 0.0359], ["Y", 0.1017, 0.0013, 0.6798], ["O", 0.3861, 0.3113, 0.8614], ["O", 0.9661, 0.2966, 0.2542], ["Y", 0.633, 0.4532, 0.5563], ["Y", 0.9266, 0.4269, 0.4112], ["Y", 0.4964, 0.6266, 0.3447], ["Y", 0.0844, 0.1489, 0.3676], ["O", 0.4628, 0.1623, 0.3735], ["O", 0.5172, 0.8219, 0.3835], ["O", 0.464, 0.6001, 0.9686], ["O", 0.2349, 0.6909, 0.7426], ["O", 0.4681, 0.732, 0.6619], ["O", 0.998, 0.8016, 0.7429], ["O", 0.7639, 0.2295, 0.7836], ["O", 0.9865, 0.003, 0.2559], ["O", 0.0083, 0.0427, 0.5203], ["O", 0.7549, 0.5934, 0.093], ["O", 0.5051, 0.4482, 0.4223], ["Y", 0.868, 0.9562, 0.4117], ["Al", 0.6874, 0.7296, 0.1033], ["O", 0.2845, 0.9814, 0.0822], ["O", 0.0618, 0.9469, 0.0331], ["Y", 0.6225, 0.8473, 0.5501], ["O", 0.7764, 0.3371, 0.5089], ["O", 0.2301, 0.8948, 0.5913], ["O", 0.2176, 0.2334, 0.2353], ["O", 0.936, 0.3535, 0.9843], ["Y", 0.6549, 0.168, 0.4313], ["Y", 0.145, 0.8962, 0.2105], ["O", 0.2118, 0.4231, 0.982], ["O", 0.3031, 0.777, 0.2527], ["O", 0.5253, 0.4916, 0.7159], ["O", 0.185, 0.4452, 0.6645], ["O", 0.0363, 0.5873, 0.8799], ["O", 0.6736, 0.8285, 0.984], ["O", 0.7499, 0.052, 0.5811], ["O", 0.5439, 0.9789, 0.1458], ["O", 0.0644, 0.5226, 0.1436], ["O", 0.6749, 0.9826, 0.3656], ["Y", 0.9221, 0.6553, 0.1829], ["Y", 0.9131, 0.182, 0.903], ["O", 0.5523, 0.2409, 0.6112], ["O", 0.7461, 0.6108, 0.8271], ["O", 0.5542, 0.7353, 0.181], ["O", 0.3302, 0.6492, 0.4545], ["Y", 0.3891, 0.1481, 0.5616], ["O", 0.0179, 0.1782, 0.7449], ["Y", 0.6904, 0.0437, 0.7635], ["Y", 0.3549, 0.8734, 0.7354], ["Y", 0.2026, 0.2831, 0.8063], ["Al", 0.8397, 0.2064, 0.2403], ["O", 0.8443, 0.5868, 0.3427], ["O", 0.667, 0.85, 0.7419], ["O", 0.2407, 0.0079, 0.3446], ["O", 0.2017, 0.945, 0.8481], ["Al", 0.1278, 0.5512, 0.0001], ["O", 0.1206, 0.4898, 0.4212], ["O", 0.9199, 0.7678, 0.0116], ["Y", 0.4087, 0.4243, 0.0231], ["Y", 0.1995, 0.6102, 0.2917], ["O", 0.9039, 0.5653, 0.5707]]}, "structure_after_r2scan": {"lattice_angstrom": [[11.439, 0.154, -0.113], [0.154, 11.206, -0.25], [-0.113, -0.25, 11.217]], "sites_fractional": [["Y", 0.3292, 0.8573, 0.4366], ["Y", 0.5571, 0.6707, 0.83], ["O", 0.4414, 0.2596, 0.1465], ["Al", 0.1653, 0.383, 0.5325], ["Al", 0.6057, 0.8851, 0.2606], ["O", 0.8161, 0.1425, 0.0987], ["Y", 0.8968, 0.2035, 0.6004], ["Al", 0.5569, 0.9339, 0.9802], ["O", 0.6104, 0.3626, 0.9818], ["O", 0.0457, 0.2915, 0.5031], ["Y", 0.3588, 0.0989, 0.2187], ["O", 0.5826, 0.0735, 0.9232], ["Y", 0.5529, 0.3084, 0.7936], ["Y", 0.7802, 0.4505, 0.9352], ["O", 0.1364, 0.1774, 0.9738], ["O", 0.3719, 0.5102, 0.2237], ["O", 0.4438, 0.953, 0.5835], ["Y", 0.6145, 0.2002, 0.0861], ["O", 0.7588, 0.8281, 0.2034], ["O", 0.8537, 0.1613, 0.3836], ["Y", 0.0966, 0.3264, 0.114], ["Y", 0.0892, 0.7902, 0.9041], ["Y", 0.8692, 0.9469, 0.0805], ["O", 0.6628, 0.655, 0.4766], ["O", 0.0567, 0.7426, 0.2808], ["O", 0.309, 0.3383, 0.5055], ["O", 0.2421, 0.1352, 0.6815], ["O", 0.821, 0.8154, 0.5096], ["Y", 0.3808, 0.752, 0.0719], ["O", 0.4478, 0.8447, 0.911], ["Y", 0.4045, 0.3505, 0.3376], ["O", 0.6848, 0.2651, 0.2608], ["Al", 0.1817, 0.0271, 0.9777], ["O", 0.8394, 0.9902, 0.8806], ["Al", 0.8182, 0.6681, 0.4667], ["Y", 0.3638, 0.5545, 0.619], ["Y", 0.8202, 0.7825, 0.8202], ["Y", 0.0663, 0.611, 0.6769], ["O", 0.2014, 0.6936, 0.0321], ["Y", 0.0998, 0.9965, 0.6733], ["O", 0.3837, 0.3034, 0.8584], ["O", 0.9605, 0.3038, 0.2523], ["Y", 0.671, 0.5003, 0.5895], ["Y", 0.9248, 0.4293, 0.4189], ["Y", 0.5029, 0.6266, 0.3439], ["Y", 0.075, 0.1451, 0.3608], ["O", 0.4622, 0.1649, 0.3836], ["O", 0.5133, 0.8271, 0.3747], ["O", 0.4542, 0.5976, 0.9698], ["O", 0.2444, 0.6774, 0.7251], ["O", 0.4772, 0.7118, 0.6595], ["O", 0.9933, 0.796, 0.737], ["O", 0.7662, 0.2485, 0.8072], ["O", 0.9806, 0.9982, 0.2517], ["O", 0.0081, 0.0473, 0.5145], ["O", 0.7599, 0.5891, 0.0751], ["O", 0.5234, 0.4606, 0.4499], ["Y", 0.8639, 0.9621, 0.4082], ["Al", 0.6872, 0.7245, 0.0985], ["O", 0.2822, 0.9739, 0.0847], ["O", 0.0571, 0.9555, 0.0281], ["Y", 0.62, 0.8515, 0.5431], ["O", 0.7751, 0.3463, 0.5268], ["O", 0.2161, 0.875, 0.5841], ["O", 0.2157, 0.2418, 0.2531], ["O", 0.9369, 0.3553, 0.9902], ["Y", 0.6566, 0.1788, 0.4425], ["Y", 0.1415, 0.8893, 0.2045], ["O", 0.2144, 0.4195, 0.9832], ["O", 0.2978, 0.7718, 0.2514], ["O", 0.5275, 0.4813, 0.7182], ["O", 0.1728, 0.4344, 0.6819], ["O", 0.0477, 0.5886, 0.8712], ["O", 0.6691, 0.8141, 0.9734], ["O", 0.7651, 0.064, 0.5803], ["O", 0.5416, 0.9752, 0.1397], ["O", 0.0786, 0.527, 0.1423], ["O", 0.6695, 0.9872, 0.3693], ["Y", 0.9264, 0.6498, 0.171], ["Y", 0.9187, 0.1752, 0.9134], ["O", 0.5586, 0.1869, 0.6383], ["O", 0.7365, 0.5927, 0.8007], ["O", 0.5565, 0.7308, 0.1757], ["O", 0.338, 0.6484, 0.4488], ["Y", 0.388, 0.1427, 0.567], ["O", 0.0149, 0.1747, 0.7516], ["Y", 0.6929, 0.0546, 0.7591], ["Y", 0.3458, 0.8499, 0.7269], ["Y", 0.1989, 0.2822, 0.8098], ["Al", 0.8319, 0.2185, 0.2411], ["O", 0.8566, 0.5893, 0.3342], ["O", 0.6663, 0.8606, 0.7345], ["O", 0.2342, 0.0102, 0.3431], ["O", 0.2008, 0.9413, 0.8442], ["Al", 0.1358, 0.5543, 0.9951], ["O", 0.1138, 0.5094, 0.4532], ["O", 0.9195, 0.7678, 0.0053], ["Y", 0.408, 0.4216, 0.0282], ["Y", 0.201, 0.6093, 0.3019], ["O", 0.8832, 0.5702, 0.5708]]}, "run_times": ["r²SCAN and HSE06 on the channel's crystal in our DFT code (4 atoms): 11 s on 16 vCPUs (Intel Xeon).", "melt, quench and vibrations of the glass with PET-MAD, 6 runs (100 atoms): 1,628 to 1,835 s each on 4 vCPUs (AMD EPYC, Intel Xeon).", "r²SCAN relaxation of the glass in our DFT code, 6 runs (100 atoms): 88 to 340 s each on 16 vCPUs (AMD EPYC, Intel Xeon).", "levels of the glass in our DFT code, once with HSE06 and twice with dielectric-dependent PBE0, 6 runs (100 atoms): 212 to 380 s each on 16 vCPUs (AMD EPYC, Intel Xeon).", "melt and quench of the insulator on the channel with PET-MAD, 10 runs (287 atoms): 1,288 to 1,955 s each on 16 vCPUs (AMD EPYC).", "r²SCAN relaxation of the stack in our DFT code, 10 runs (377 atoms): 424 to 1,446 s each on 16 vCPUs (AMD EPYC, Intel Xeon)."]}